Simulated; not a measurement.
{"formula": "CsAs2Se3", "space_group": "Pnma", "property": "relaxed structure and formation energy", "method": {"name": "r²SCAN+rVV10", "program": "dft"}, "notes": ["A learned potential took the relaxation's first steps, and DFT finished it. No distortion of lower symmetry was looked for, except any that an order of spins or orbitals brings, so the crystal may be unstable against one.", "The hull is built from a list of measured and predicted phases of these elements, in the same method. Most of those were relaxed by a learned potential and then loosely by DFT, which in a few left the potential's cell as it was.", "A label such as Cs1 counts that element's sites, in the structure's order.", "The formation energy is relative to bcc Cs, grey As and trigonal Se.", "Our list of phases has no other structure of this formula, so none was compared.", "The gap in r²SCAN+rVV10 is typically 20 to 30% too narrow, by our tests."], "structure": {"cell": {"a": 14.734, "b": 7.474, "c": 13.357}, "sites": [["Cs", "4c", 0.0808, 0.25, 0.0964], ["Cs", "4c", 0.4061, 0.25, 0.0886], ["As", "4c", 0.2896, 0.25, 0.434], ["As", "4c", 0.4852, 0.25, 0.7785], ["As", "8d", 0.2439, 0.5812, 0.2275], ["Se", "4c", 0.0945, 0.25, 0.5936], ["Se", "4c", 0.3918, 0.25, 0.57], ["Se", "8d", 0.1151, 0.5117, 0.3372], ["Se", "8d", 0.1396, 0.0085, 0.8545]], "relaxed_in": "r²SCAN+rVV10", "before_relaxation": {"source": "a calculated one from the Materials Project", "space_group": "Pnma", "cell": {"a": 15.048, "b": 7.554, "c": 13.61}, "sites": [["Cs", "4c", 0.0783, 0.25, 0.0944], ["Cs", "4c", 0.4076, 0.25, 0.0847], ["As", "4c", 0.287, 0.25, 0.4351], ["As", "4c", 0.4839, 0.25, 0.7748], ["As", "8d", 0.243, 0.5817, 0.2298], ["Se", "4c", 0.0916, 0.25, 0.6008], ["Se", "4c", 0.3883, 0.25, 0.567], ["Se", "8d", 0.1142, 0.5135, 0.3333], ["Se", "8d", 0.1449, 0.0069, 0.8558]]}}, "values": {"formation_energy_eV_per_atom": -0.564, "energy_above_hull_meV_per_atom": 0, "cohesive_energy_eV_per_atom": 3.06, "band_gap_eV": 1.68, "gap_is_direct": false, "least_direct_gap_eV": 1.79, "density_g_per_cm3": 4.69, "volume_Å3_per_atom": 30.64, "magnetic_order": "none", "dimensions_of_bonding": 3, "is_polar": false, "nearest_neighbours_Å": {"As–Se": 2.35, "Cs–Se": 3.56}, "neighbours": {"Cs1": "9 Se at 3.56 to 3.84 Å and 2 As at 3.87 Å [1 more As at 4.31 Å]", "Cs2": "9 Se at 3.69 to 4.10 Å and 2 As at 3.91 Å [1 more As at 4.30 Å]", "As1 and As2": "3 Se at 2.35 to 2.44 Å [AsSe₃ trigonal pyramid]", "As3": "2 Se at 2.45 and 2.47 Å, 1 As at 2.52 Å and 2 Cs at 3.87 and 3.91 Å", "Se1 and Se2": "1 As at 2.35 to 2.36 Å and 3 Cs at 3.56 to 3.78 Å", "Se3 and Se4": "2 As at 2.44 to 2.47 Å (97 to 100° apart) and 3 Cs at 3.78 to 4.10 Å"}, "lowest_mixture_of_other_formulas": [{"formula": "CsAsSe2", "space_group": "P2_1/c", "share_of_atoms": 0.667, "formation_energy_eV_per_atom": -0.763, "structure_is_from": "the Materials Project"}, {"formula": "As2Se3", "space_group": "P2_1/c", "share_of_atoms": 0.278, "formation_energy_eV_per_atom": -0.137, "structure_is_from": "the Materials Project"}, {"formula": "As", "share_of_atoms": 0.056}], "energy_above_that_mixture_meV_per_atom": -17}, "notes_on_the_results": {"notes": ["Through their 3 Se, As1 and As2 each share corners with 2 As (As–Se–As 97 to 100°). Through its 2 Se, As3 shares corners with 2 As (As–Se–As 97 to 100°). That count leaves out Cs.", "The relaxed crystal is itself among the listed phases, one from the Materials Project, and the Materials Project or the COD lists a sample in its space group.", "No moments survive from a start with parallel spins.", "The band gap is indirect, from the zone-boundary point k = (0.5, 0, 0) to Γ. At their nearest, the two edges' k-points lie 0.21 Å⁻¹ apart. The least direct gap lies at Γ. Here k is in the reciprocal axes of the conventional cell."], "on_the_method": {"known_error": "On compounds with a large volume per atom in our tests, it missed measured formation enthalpies by 0.06 eV per atom and volumes by 1.7% on average. Its competing phases and elements may have used any of our builds. Put on one zero, their energies agreed within 0.13 meV per atom in nine of ten, but about one magnetic run in fifty ended in another state."}}, "run_times": {"relaxation_and_ground_state": ["The learned potential PET-MAD, first guess at the structure, which DFT may not use (48 atoms): 17 s on 4 vCPUs (AMD EPYC).", "r²SCAN+rVV10 single point, 2 runs (48 atoms): 39 s (45 k-points) and 45 s (12 k-points, spin-polarised) on 16 vCPUs (AMD EPYC).", "r²SCAN+rVV10 relaxation (48 atoms, 12 k-points, 9 steps): 62 s on 16 vCPUs (AMD EPYC).", "r²SCAN+rVV10 single point with band energies, 2 runs (48 atoms, 12 k-points): 99 s (bands at 65 k-points) and 1.8 min (bands at 57 k-points) on 16 vCPUs (AMD EPYC).", "Together these used 96 vCPU-minutes."]}}